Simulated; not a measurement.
{"fragment": "Mo", "formula": "Mo", "covered_by": "Si*, 24 in the cell, or 17.7 a nm²", "face": "Mo₃Si(110)", "about": "Part of a network of reactions for the thermal atomic layer deposition of Mo3Si on itself. The slab was cut from the crystal at rev-vdW-DF2's lattice (a = 4.891 Å), and is 6.7 Å thick, with its lowest 44% of atoms held and Si outermost. In rev-vdW-DF2 it had the lowest surface energy of 15 endings of 5 low-index faces that aren't polar, each in its smallest cell, at chemical potentials midway between those of the film's equilibria with its two neighbouring solids. In rev-vdW-DF2's tests of this slab with Cl, CO and an adatom, a finer k-mesh than the energies' moved an energy of adsorption by up to 0.008 eV (0.5%), a wider cell (where the site was the same) by 0.005 eV (0.3%), and more held layers by 0.05 eV (3.1%), where the percentages are of those energies' mean size.", "method": "Plane-wave PAW DFT in our DFT code. rev-vdW-DF2 made the structures and vibrations, from starts that learned potentials proposed, and r²SCAN+rVV10, optB88-vdW and RPBE are single points on those structures. optB88-vdW is close kin to rev-vdW-DF2, so their agreement shows little. RPBE has no dispersion, so it binds large fragments too weakly, to the slab and to each other. A star marks what is adsorbed. Energies are electronic, with no zero-point energy unless they say so. PET-MAD ran with D3 dispersion. The slab is Mo48Si24, with its lowest 32 atoms held, in a cell of 1.35 nm² by 22.5 Å, with a dipole correction. Its k-mesh is 2×2 shifted for structures and 3×3 shifted for energies, which are extrapolated from a Gaussian smearing of 0.2 eV. Each energy had a search for lower electronic states. rev-vdW-DF2's also tested for a magnet, and the other methods have spin only where it found one. In a bond or a structure the slab's atoms are marked (s) and the layer's (l), and z is from the slab's highest atom under the layer alone. Atoms count as bonded within 1.22 times the sum of their covalent radii plus 0.1 Å, and hollows of different stacking aren't told apart. Wavenumbers are with the slab held still, so by the reduced mass the stretch of a bond to one of its atoms is too low, by up to about half where that atom is much the lighter. The layer is held still too, so the stretch of a heavy atom's bond to one of its light atoms can be several times too low. The layer serves as the surface. Its atoms stay near their places in the lowest arrangement found in which all touch the slab, and none of the slab's moves by over about 1.8 Å. Each energy is taken against that layer alone. Whatever the equation names is added to the whole layer. Whether such a layer would form, or last at a process's temperature, isn't tested here.", "the_layer_alone_in_rev-vdW-DF2": {"copies_by_their_bonds": {"Si to 1 Si": 7, "Si to 3 Mo and 2 Si": 5, "Si to 2 Mo and 2 Si": 4, "Si to 1 Mo": 3, "Si to 2 Mo and 1 Si": 2, "Si to 3 Mo and 1 Si": 2, "Si to 3 Mo and 3 Si": 1}, "contacts_of_bonding_length_between_copies": {"Si–Si": 40}}, "known_errors": ["Against 9 binding energies of H, O and small molecules on Ru, Rh and Ir, derived from measurements, the mean absolute error was 0.33 eV (29% of the mean size) in rev-vdW-DF2, 0.49 (43%) in r²SCAN+rVV10, 0.33 (29%) in optB88-vdW and 0.29 (25%) in RPBE. In rev-vdW-DF2, all of them were too strong. RPBE's error is mostly that of NH₃ and two alkanes, which it binds too weakly or not at all. In rev-vdW-DF2, 7 differences between them of over 0.2 eV (0.61 on average) were 25% off, and 100% had the right sign. So rev-vdW-DF2 missed our pass mark (0.2 eV and 25%, with differences under 50% off and 85% right in sign). Trends between faces are barely tested. No measured case had a halogen, a precursor or a large ligand, or was on Mo or a compound.", "That check is of clean faces. Among spectators only two values were checked, water's binding among O on Ru and CO's barrier to burning among O on Rh (with 0.44 of a layer, against the measured 0.5), and the mean absolute error was 0.18 eV (20% of the mean size) in rev-vdW-DF2, 0.33 (37%) in r²SCAN+rVV10, 0.18 (21%) in optB88-vdW and 0.27 (30%) in RPBE. These are too few for a pass.", "A lower arrangement may exist. A fragment that is no step's reactant has seldom had such a start.", "Of 161 random states and tops on covered faces, a search twice as long from another seed found one lower by over 0.1 eV for 29 (18%), by 1.12 eV at most, and only a higher one for 25. It found one for 1 of the 2 that had none.", "In 14 random cases with no spin in the narrower cells, VASP's r²SCAN+rVV10 gave the saddles' heights over their two ends within 0.008 eV of this program's on average (1.0% of their mean size), and 0.04 eV at worst."], "search": "The learned potential PET-MAD relaxed 32 starts. Another learned potential relaxed the lowest again, with more starts. DFT relaxed 3 of the proposed structures.", "reaction": "Mo(solid) → Mo*", "its_energy_eV": {"covered": {"rev-vdW-DF2": 0.54, "r²SCAN+rVV10": 0.47, "optB88-vdW": 0.59, "RPBE": 0.4, "range": "0.19 eV, 38% of their mean size (0.12 eV without RPBE)", "signs": "agree"}, "clean": {"rev-vdW-DF2": 1.19, "r²SCAN+rVV10": 1.27, "optB88-vdW": 1.19, "RPBE": 1.09}}, "rise_from_the_clean_face_eV": {"rev-vdW-DF2": -0.65, "r²SCAN+rVV10": -0.79, "optB88-vdW": -0.6, "RPBE": -0.7, "range": "0.19 eV, 28% of their mean size (0.19 eV without RPBE)", "signs": "agree"}, "in_rev-vdW-DF2": {"bonded": "Mo to 1 Mo and 6 Si", "bonded_on_the_clean_face": "Mo to 3 Mo and 3 Si", "bonds_to_the_slab_Å": {"Mo1–Si(l)": [2.39, 2.48, 2.5, 2.52, 2.53, 2.56], "Mo1–Mo(s)": [3.28]}, "bader_charge_e": 0.16, "work_function_eV": {"the_layer_alone": 4.65, "with_it": 4.56}, "wavenumbers_cm-1": "183 190 201", "structure_Å": "Mo1 0.00 0.00 2.65; Mo(s) 0.39 0.51 -0.57; Si(l) -0.89 -1.14 0.75; Si(l) -0.12 2.30 1.69; Si(l) 1.79 -1.76 2.47; Si(l) -2.30 1.03 2.47; Si(l) 2.15 0.70 1.61; Si(l) -1.25 -2.22 2.92"}, "doubts": ["Some of these results are doubtful; see the notes after them."], "notes_on_the_results": {"doubts": ["Mo* moves distant atoms of the slab or the layer by up to 0.55 Å, so its energy may include a change of the face itself.", "In rev-vdW-DF2 1 of 3 starts of Mo* didn't stay as they were. The lowest of those moved an atom of the surface by 1.7 Å, 0.87 eV below the given state, which may be short-lived."]}, "run_times": ["a search for a fragment's layers with the learned potential PET-MAD (104 atoms): 2,033 s on 16 vCPUs (AMD EPYC).", "anneals by molecular dynamics, and relaxations with a learned potential, and not DFT (96 atoms): 96 s on one shared H100.", "relaxations with a learned potential, and not DFT, 2 runs (96 to 97 atoms): 3 s each on one shared H100.", "rev-vdW-DF2 relaxation of a slab in our DFT code, 8 runs (96 to 97 atoms): 106 to 326 s each on 16 vCPUs (AMD EPYC, Intel Xeon).", "rev-vdW-DF2 single point on a slab in our DFT code, with a search for lower electronic states, 3 runs (96 to 97 atoms): 46 to 607 s each on 16 vCPUs (AMD EPYC, Intel Xeon).", "a search for a fragment's poses with the learned potential PET-MAD (97 atoms): 137 s on 16 vCPUs (AMD EPYC).", "r²SCAN+rVV10 single point on a slab in our DFT code, with a search for lower electronic states, 2 runs (96 to 97 atoms): 179 to 275 s each on 16 vCPUs (AMD EPYC, Intel Xeon).", "optB88-vdW single point on a slab in our DFT code, with a search for lower electronic states, 2 runs (96 to 97 atoms): 57 to 88 s each on 16 vCPUs (AMD EPYC, Intel Xeon).", "RPBE single point on a slab in our DFT code, with a search for lower electronic states, 2 runs (96 to 97 atoms): 52 to 61 s each on 16 vCPUs (AMD EPYC).", "rev-vdW-DF2 force constants of an adsorbate by finite differences in our DFT code (97 atoms): 136 s on 16 vCPUs (AMD EPYC)."]}